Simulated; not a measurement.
{"fragment": "Zr(CH3C(CH2)CH3)F3", "formula": "ZrC4H8F3", "face": "D0₂₃-ZrAl₃(110)", "about": "Part of a network of reactions for the thermal atomic layer deposition of ZrAl3 on itself. The slab was cut from the crystal at rev-vdW-DF2's lattice (a = 4.007, c = 17.296 Å), and is 8.6 Å thick, with its lowest 57% of atoms held and Al outermost. In rev-vdW-DF2 it had the lowest surface energy of 26 endings of 5 low-index faces that aren't polar, each in its smallest cell, at chemical potentials midway between those of the film's equilibria with its two neighbouring solids. In rev-vdW-DF2's tests of this slab with Cl, CO and an adatom, a finer k-mesh than the energies' moved an energy of adsorption by up to 0.03 eV (1.9%), a wider cell (where the site was the same) by 0.01 eV (0.7%), and more held layers by 0.05 eV (3.6%), where the percentages are of those energies' mean size. The film is taken to be this form of the crystal, though it may grow in another, or be amorphous.", "method": "Plane-wave PAW DFT. rev-vdW-DF2 made the structures and vibrations, from starts that learned potentials proposed, and r²SCAN+rVV10, optB88-vdW and RPBE are single points on those structures. optB88-vdW is close kin to rev-vdW-DF2, so their agreement shows little, and RPBE has no dispersion, so it binds large fragments too weakly. A star marks what is adsorbed. Each fragment is alone in its cell on a clean face, where a film that grows is crowded and rough. Energies are electronic, with no zero-point energy unless they say so. The slab is Al66Zr18, with its lowest 48 atoms held, in a cell of 1.47 nm² by 27.5 Å, with a dipole correction. Its k-mesh is 2×2 shifted for structures and 3×3 shifted for energies, which are extrapolated from a Gaussian smearing of 0.2 eV. Each energy had a search for lower electronic states. rev-vdW-DF2's also tested for a magnet, and the other methods have spin only where it found one. Free molecules and solids were relaxed in rev-vdW-DF2 too, in cells and meshes of their own, and each method has one cutoff for them and the slab. Atoms count as bonded within 1.22 times the sum of their covalent radii plus 0.1 Å, and hollows of different stacking aren't told apart. Wavenumbers are with the slab held still, so by the reduced mass the stretch of a bond to one of its atoms is too low, by up to about half where that atom is much the lighter.", "search": "The learned potential PET-MAD relaxed 112 starts, which were made by docking it at random sites. It then tried 96 changes to the lowest. Another learned potential relaxed 144 more starts. DFT relaxed 5 of the proposed structures.", "known_errors": ["Against 9 binding energies of H, O and small molecules on Ru, Rh and Ir, derived from measurements, the mean absolute error was 0.33 eV (29% of the mean size) in rev-vdW-DF2, 0.49 (43%) in r²SCAN+rVV10, 0.33 (29%) in optB88-vdW and 0.29 (25%) in RPBE. In rev-vdW-DF2, all of them were too strong. RPBE's error is mostly that of NH₃ and two alkanes, which it binds too weakly or not at all. In rev-vdW-DF2, 7 differences between them of over 0.2 eV (0.61 on average) were 25% off, and 100% had the right sign. So rev-vdW-DF2 missed our pass mark (0.2 eV and 25%, with differences under 50% off and 85% right in sign). Trends between faces are barely tested. No measured case had a halogen, a precursor or a large ligand, or was on Mo or a compound.", "In all 26 whole reactions that were checked against tabulated enthalpies (of metal halides, carbonyls and RuO₄), all four methods put the way from the gaseous precursor to the film too far uphill, by a mean 1.6 to 1.9 eV a molecule (47% to 57% of the mean size). Their spread doesn't show this error, and how it's shared among the steps is unknown.", "A random 75 early fragments were searched again, about three times as hard and from another seed. In rev-vdW-DF2 that found a state over 0.1 eV lower (3% of a mean formation energy) in 6 of them, by at most 0.8 eV. The larger ones among them had had about 50 to 65 starts on PET-MAD, where later ones have 112."], "first_starts_that_became_something_else_on_PET-MAD": {"Zr(CH3C(CH2)CH3)F2* + F*": 3}, "formation_energy_eV": {"reaction": "Zr(solid) + 4 CH4(g) + 3 HF(g) → Zr(CH3C(CH2)CH3)F3* + 5.5 H2(g)", "rev-vdW-DF2": -4.08, "r²SCAN+rVV10": -4.33, "optB88-vdW": -4.48, "RPBE": -2.21, "range": "2.27 eV, 60% of their mean size (0.40 eV without RPBE)", "signs": "agree"}, "in_rev-vdW-DF2": {"bonded": "Zr to 4 Al and 1 Zr; C to 1 Al; F to 1 Al (×3)", "bonds_to_the_slab_Å": {"Zr1–Al(s)": [2.87, 3.07, 3.08, 3.21], "Zr1–Zr(s)": [3.11], "C2–Al(s)": [2.17], "F14–Al(s)": [1.91], "F15–Al(s)": [1.86], "F16–Al(s)": [1.88]}, "own_bonds_Å": {"Zr1–C2": 2.51, "Zr1–C5": 2.22, "C2–C5": 1.5, "C5–C6": 1.52, "C5–C10": 1.52, "Zr1–F14": 2.13, "Zr1–F15": 2.15, "Zr1–F16": 2.16}, "bader_charge_e": -1.78, "bader_charges_e": {"Zr1": 1.78, "C2": -0.68, "C5": -0.27, "C6": 0.02, "C10": 0.01, "F14": -0.86, "F15": -0.88, "F16": -0.87}, "work_function_eV": {"clean": 4.21, "with_it": 4.09}, "d_band_centre_of_the_bonded_atoms_when_clean_eV": 1.24, "largest_move_of_a_slab_atom_Å": 0.19, "poses_and_their_eV_above_it_on_the_structures_mesh": [["Zr to 4 Al and 1 Zr; C to 1 Al; F to 1 Al (×3)", 0.0], ["Zr to 4 Al and 1 Zr; C to 1 Al; F to 1 Al (×3)", 0.05], ["Zr to 5 Al; C to 1 Al; F to 1 Al (×3)", 0.18]], "structure_Å": "Zr1 0.00 0.00 1.58; C2 0.56 -2.34 2.30; H3 0.19 -3.38 2.24; H4 1.62 -2.37 2.60; C5 -0.29 -1.49 3.19; C6 -1.72 -1.99 3.34; H7 -2.37 -1.25 3.82; H8 -1.74 -2.92 3.95; H9 -2.17 -2.25 2.36; C10 0.34 -1.05 4.50; H11 0.43 -1.90 5.21; H12 -0.27 -0.28 5.01; H13 1.35 -0.65 4.37; F14 2.11 0.13 1.85; F15 -2.10 0.43 1.63; F16 0.00 2.16 1.63; Zr(s) 0.20 0.06 -1.53; Al(s) 2.65 -0.31 0.07; Al(s) 0.73 -2.37 0.13; Al(s) -2.45 0.59 -0.19; Al(s) -0.30 2.68 -0.15"}, "run_times": ["a search for a fragment's poses with the learned potential PET-MAD (100 atoms): 775 s on 16 vCPUs (Intel Xeon).", "relaxations with a learned potential, and not DFT (100 atoms): 39 s on one shared H100.", "rev-vdW-DF2 relaxation of a slab, 6 runs (84 to 100 atoms): 34 to 976 s each on 16 vCPUs (AMD EPYC, Intel Xeon).", "rev-vdW-DF2 single point on a slab, with a search for lower electronic states, 3 runs (84 to 100 atoms): 20 to 343 s each on 16 vCPUs (AMD EPYC).", "r²SCAN+rVV10 single point on a slab, with a search for lower electronic states, 2 runs (84 to 100 atoms): 112 to 229 s each on 16 vCPUs (AMD EPYC, Intel Xeon).", "optB88-vdW single point on a slab, with a search for lower electronic states, 2 runs (84 to 100 atoms): 53 to 71 s each on 16 vCPUs (AMD EPYC).", "RPBE single point on a slab, with a search for lower electronic states, 2 runs (84 to 100 atoms): 30 to 53 s each on 16 vCPUs (AMD EPYC, Intel Xeon).", "rev-vdW-DF2 force constants of an adsorbate by finite differences in the DFT code, 3 runs (100 atoms): 463 to 1,080 s each on 16 vCPUs (AMD EPYC, Intel Xeon)."]}